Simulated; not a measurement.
{"formula": "Ca4Ag5Zn2", "space_group": "P2/m", "property": "electric field gradients and quadrupole couplings", "method": {"name": "r²SCAN", "program": "dft", "known_error": "In our tests on 74 crystals, 83 quadrupole couplings of various elements lay typically 10% from the measured ones, and within 25% four times in five, though small ones can be far off."}, "notes": ["The gradients are for atoms at rest. Vzz is the tensor's principal value of largest size. A coupling is the size of eQVzz/h, for the isotope's tabulated quadrupole moment Q (Stone, IAEA, INDC(NDS)-0833, 2021). A site's number counts its element's sites in the structure's order."], "caution": "Some of these results are doubtful; see the notes after them.", "structure": {"cell": {"a": 7.22, "b": 4.272, "c": 8.392, "beta": 90.78}, "sites": [["Ca", "2m", 0.2451, 0, 0.6132], ["Ca", "2m", 0.2734, 0, 0.1288], ["Ag", "1b", 0, 0.5, 0], ["Ag", "2n", 0.0596, 0.5, 0.3385], ["Ag", "2n", 0.3641, 0.5, 0.8728], ["Zn", "2n", 0.418, 0.5, 0.3708]], "relaxed_in": "r²SCAN", "starting_structure": "a calculated one from the Alexandria database"}, "values": {"sites": {"Ca1": {"Vzz_1e21_V_per_m2": 0.82, "asymmetry": 0.54, "isotope": "43Ca", "quadrupole_coupling_size_MHz": 0.807, "highest_NQR_line_MHz": 0.168}, "Ca2": {"Vzz_1e21_V_per_m2": -1.5, "asymmetry": 0.48, "isotope": "43Ca", "quadrupole_coupling_size_MHz": 1.48, "highest_NQR_line_MHz": 0.31}, "Ag1": {"Vzz_1e21_V_per_m2": -11.8, "asymmetry": 0.9}, "Ag2": {"Vzz_1e21_V_per_m2": 8.68, "asymmetry": 0.84}, "Ag3": {"Vzz_1e21_V_per_m2": 8.87, "asymmetry": 0.8}, "Zn": {"Vzz_1e21_V_per_m2": 4.01, "asymmetry": 0.29, "Vzz_axis": "along b", "isotope": "67Zn", "quadrupole_coupling_size_MHz": 11.8, "highest_NQR_line_MHz": 3.49}}}, "ground_state": {"method": "r²SCAN", "program": "dft", "energy_above_hull_meV_per_atom": 51, "magnetic_order": "none"}, "notes_on_the_results": {"notes": ["At Ca1, Ca2, Ag1, Ag2 and Ag3, a coarser mesh of k-points may change the gradient by up to a quarter, or by 0.04 × 10²¹ V/m² where it is small.", "Where the asymmetry is near 1, Vzz's sign and axis say little."]}, "run_times": {"this_property": ["r²SCAN single point with electric field gradients, 2 runs (11 atoms): 13 s (336 k-points) and 23 s (720 k-points) on 16 vCPUs (AMD EPYC)."]}}